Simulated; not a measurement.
{"step": "SiI2CH2CHCH2* → CH2CHCH2* + SiI2*", "face": "NiSi(111)", "about": "Part of a network of reactions for the thermal atomic layer deposition of NiSi on itself. The slab was cut from the crystal at rev-vdW-DF2's lattice (a = 5.156, b = 3.364, c = 5.600 Å), and is 8.2 Å thick, with its lowest 57% of atoms held and Ni and Si outermost. In rev-vdW-DF2 it had the lowest surface energy, by only 1 to 3%, of 39 endings of 9 low-index faces that aren't polar, each in its smallest cell, at chemical potentials midway between those of the film's equilibria with its two neighbouring solids. In rev-vdW-DF2's tests of this slab with Cl, CO and an adatom, a finer k-mesh than the energies' moved an energy of adsorption by up to 0.01 eV (0.8%), a wider cell (where the site was the same) by 0.009 eV (0.7%), and more held layers by 0.03 eV (2.3%), where the percentages are of those energies' mean size.", "method": "Plane-wave PAW DFT in our DFT code. rev-vdW-DF2 made the structures and vibrations, from starts that learned potentials proposed, and r²SCAN+rVV10, optB88-vdW and RPBE are single points on those structures. optB88-vdW is close kin to rev-vdW-DF2, so their agreement shows little, and RPBE has no dispersion, so it binds large fragments too weakly. A star marks what is adsorbed. Each fragment is alone in its cell on a clean face, where a film that grows is crowded and rough. Energies are electronic, with no zero-point energy unless they say so. The slab is Ni42Si48, with its lowest 51 atoms held, in a cell of 1.16 nm² by 25 Å, with a dipole correction. Its k-mesh is 2×2 shifted for structures and 3×3 shifted for energies, which are extrapolated from a Gaussian smearing of 0.2 eV. Each energy had a search for lower electronic states. rev-vdW-DF2's also tested for a magnet, and the other methods have spin only where it found one. Wavenumbers are with the slab held still, so by the reduced mass the stretch of a bond to one of its atoms is too low, by up to about half where that atom is much the lighter. Reactants and products are each at their lowest found, and apart, from runs that aren't among those timed here. Atoms count as bonded within 1.22 times the sum of their covalent radii plus 0.1 Å, and hollows of different stacking aren't told apart.", "search": "The learned potential PET-MAD began 18 scans and 40 guesses with the bonds half made, and refined the lowest, which it also tried at 24 other places. Another learned potential climbed from 32 copies of the lowest tops. DFT tried 2 of the lowest paths, and a lower one may exist. Moves between sites and conformers are taken to be faster than the step. One calculator jumped between all these structures, which is the likely cause of any warning on its trajectory's energy.", "known_errors": ["Against 15 barriers of small molecules on Ru, Rh, Ir and NiAl, derived from measurements (three are those of functionals that match molecular beams, one of them RPBE), the mean absolute error was 0.41 eV (46% of the mean size) in rev-vdW-DF2, 0.50 (55%) in r²SCAN+rVV10, 0.35 (39%) in optB88-vdW and 0.16 (18%) in RPBE. On average rev-vdW-DF2 put the 7 from the gas 0.56 eV (77%) too low, the 5 splittings on the surface 0.29 eV (31%) too low and the 3 recombinations 0.28 eV (22%) too high. In rev-vdW-DF2, 29 differences between them of over 0.2 eV (0.87 on average) were 58% off, and 86% had the right sign. So rev-vdW-DF2 missed our pass mark (0.2 eV and 25%, with differences under 50% off and 85% right in sign). RPBE met it. Trends between faces are barely tested. No measured case had a halogen, a precursor or a large ligand, or was on Mo or a silicide.", "A random 162 steps were searched again on PET-MAD alone, about three times as hard and from another seed. In rev-vdW-DF2 its top was over 0.1 eV lower (about 14% of a typical barrier) in 24, and that much higher in 11. Only 10 of the lower ones were converged saddles that lead to the products, and those were at most 0.5 eV lower.", "As a test of the program alone, VASP made r²SCAN+rVV10 single points on the same structures for 1099 steps of smaller fragments without spin. Its barriers differed from our DFT code's by a mean 0.004 eV (0.6% of their mean size), and by at most 0.03."], "outcome": "In DFT a rough band between a minimum of the reactants and one of the products showed no saddle above both, so the top is the highest minimum on it.", "top_above_the_reactants_eV": {"rev-vdW-DF2": 1.32, "r²SCAN+rVV10": 1.4, "optB88-vdW": 1.33, "RPBE": 1.39, "range": "0.08 eV, 6% of their mean size (0.08 eV without RPBE)"}, "reaction_energy_eV": {"rev-vdW-DF2": -0.47, "r²SCAN+rVV10": -0.71, "optB88-vdW": -0.41, "RPBE": -0.46, "range": "0.30 eV, 59% of their mean size (0.30 eV without RPBE)", "signs": "agree"}, "rates": {"about": "By transition-state theory, at kT/h over the highest in free energy of the top and the two sides, with no tunnelling, diffusion or count of equivalent paths. Where two fragments meet, a constant is per site, and is to be multiplied by both coverages. The adsorbate's atoms vibrate harmonically on a rigid slab, with imaginary modes and those under 50 cm⁻¹ raised to that, which understates the entropy of what is loosely bound.", "°C": [200, 300, 400], "forward": {"rev-vdW-DF2_zero_point_change_to_the_top_eV": -0.02, "rev-vdW-DF2_prefactor_over_the_top_at_300_°C_per_s": "1.7e+13", "log10_rate_constant_per_s": {"rev-vdW-DF2": [-0.7, 1.8, 3.6], "r²SCAN+rVV10": [-1.6, 1.1, 3.0], "optB88-vdW": [-0.8, 1.8, 3.5], "RPBE": [-1.5, 1.2, 3.1], "range": [0.9, 0.7, 0.6], "range_without_RPBE": [0.9, 0.7, 0.6]}}, "backward": {"rev-vdW-DF2_zero_point_change_to_the_top_eV": -0.01, "rev-vdW-DF2_prefactor_over_the_top_at_300_°C_per_s": "2.5e+13", "log10_rate_constant_per_s": {"rev-vdW-DF2": [-5.7, -2.2, 0.2], "r²SCAN+rVV10": [-9.0, -5.0, -2.2], "optB88-vdW": [-5.0, -1.7, 0.6], "RPBE": [-6.3, -2.8, -0.3], "range": [4.0, 3.3, 2.8], "range_without_RPBE": [4.0, 3.3, 2.8]}}}, "in_rev-vdW-DF2": {"apart": {"SiI2CH2CHCH2*": "C to 1 Si (×2); Si to 1 Ni; I to 1 Si", "CH2CHCH2*": "C to 1 Si (×3)", "SiI2*": "I to 1 Si; Si to 1 Ni and 3 Si"}, "along_the_path": {"before": {"eV_against_the_top_on_the_structures_mesh": -1.18, "parting_C6–Si9_Å": 1.92, "bonded": "C to 1 Si (×2); Si to 1 Ni"}, "top": {"eV_against_the_top_on_the_structures_mesh": 0.0, "parting_C6–Si9_Å": 2.73, "bonded": "C to 1 Si (×2); C to 1 Ni; Si to 1 Ni and 1 Si; I to 1 Si"}, "after": {"eV_against_the_top_on_the_structures_mesh": 0.0, "parting_C6–Si9_Å": 2.73, "bonded": "C to 1 Si (×2); C to 1 Ni; Si to 1 Ni and 1 Si; I to 1 Si"}}, "at_the_top": {"bonds_to_the_slab_Å": {"C1–Si(s)": [1.96], "C4–Si(s)": [1.92], "C6–Ni(s)": [2.14], "Si9–Ni(s)": [2.2], "Si9–Si(s)": [2.28], "I10–Si(s)": [2.73]}, "own_bonds_Å": {"C1–C4": 1.53, "C4–C6": 1.52, "Si9–I10": 2.75, "Si9–I11": 2.51}, "bader_charge_e": -1.38, "bader_charges_e": {"C1": -0.59, "C4": -0.58, "C6": -0.18, "Si9": 0.65, "I10": -0.33, "I11": -0.44}, "work_function_eV": {"clean": 4.92, "with_it": 4.58}, "d_band_centre_of_the_bonded_atoms_when_clean_eV": -2.02, "largest_move_of_a_slab_atom_Å": 0.55, "wavenumbers_cm-1": "25 31 40 60 75 93 133 168 224 239 298 358 384 417 466 605 662 698 847 958 1014 1038 1089 1119 1167 1236 1372 1397 2898 2918 2956 2977 3029", "structure_Å": "C1 0.00 0.00 1.68; H2 -0.50 0.96 1.91; H3 -0.35 -0.73 2.44; C4 1.52 0.17 1.76; H5 1.79 0.96 2.48; C6 2.28 -1.12 2.03; H7 3.17 -0.91 2.64; H8 1.69 -1.91 2.50; Si9 4.21 -2.95 1.39; I10 6.69 -2.35 2.41; I11 3.36 -4.24 3.37; Si(s) -0.73 -0.61 -0.03; Si(s) 2.28 0.48 0.03; Ni(s) 2.86 -1.80 0.08; Si(s) 4.54 -4.36 -0.37; Si(s) 7.73 -2.89 -0.05"}}, "notes_on_the_results": {"doubts": ["SiI2* moves an atom of the slab by 0.88 Å, so it doesn't simply lie on the face as that was cut."]}, "run_times": ["a search for a fragment's poses with the learned potential PET-MAD (101 atoms): 809 s on 16 vCPUs (Intel Xeon).", "a search for a step's saddles with the learned potential PET-MAD (101 atoms): 3,350 s on 16 vCPUs (Intel Xeon).", "rev-vdW-DF2 search for a saddle and its ends in our DFT code, with the learned potential PET-MAD choosing the steps, 2 runs (101 atoms): 485 to 1,785 s each on 16 vCPUs (AMD EPYC, Intel Xeon).", "rev-vdW-DF2 relaxation of a slab in our DFT code (90 atoms): 40 s on 16 vCPUs (AMD EPYC).", "rev-vdW-DF2 single point on a slab in our DFT code, with a search for lower electronic states, 3 runs (90 to 101 atoms): 27 to 373 s each on 16 vCPUs (AMD EPYC).", "r²SCAN+rVV10 single point on a slab in our DFT code, with a search for lower electronic states, 2 runs (90 to 101 atoms): 126 to 169 s each on 16 vCPUs (AMD EPYC).", "optB88-vdW single point on a slab in our DFT code, with a search for lower electronic states, 2 runs (90 to 101 atoms): 44 to 85 s each on 16 vCPUs (AMD EPYC, Intel Xeon).", "RPBE single point on a slab in our DFT code, with a search for lower electronic states, 2 runs (90 to 101 atoms): 29 to 45 s each on 16 vCPUs (AMD EPYC).", "searches for saddles and their ends with a learned potential, and not DFT (101 atoms): 8 s on one shared H100.", "rev-vdW-DF2 force constants of an adsorbate by finite differences in our DFT code, 2 runs (101 atoms): 584 to 593 s each on 16 vCPUs (AMD EPYC)."]}